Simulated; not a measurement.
{"material": "amorphous Hf₇₂Ta₁₉Nb₉ oxide", "family": "optical oxide films and glasses", "design": {"base": "Hf", "second": "Nb", "second_percent": 9, "third": "Ta", "third_percent": 19, "fourth": null, "fourth_percent": 0}, "nominal_atomic_percent": {"Hf": 22.93, "Nb": 2.87, "O": 68.15, "Ta": 6.05}, "method": "One cell of this glass, which learned potentials quenched from the melt and DFT then relaxed. One cell's values scatter about the glass's. Springs kept the hot anions from pairing. So fast a quench leaves more disorder than a real glass has, and the composition may really crystallise or unmix. VASP then calculated the cells in r²SCAN+rVV10 at one k-point, without spin. A cell counts as relaxed if no force is over 0.15 eV/Å. A learned potential proposes how the ions follow a strain or a field, and directions in which it slides are pinned. That can leave one cell's modulus a fifth too high. The moduli are Voigt's averages, an upper bound. Neighbours are counted within 1.32 times the cation's usual distance to its three nearest anions, and their means are over the cations. The mean bond length averages each kind of bond's median. The formation energy is from the elements' crystals and molecules, whose runs had their own cutoff and k-meshes, with no correction. The electrons' responses are plain r²SCAN's. The spectrum is of independent electrons on a finer mesh, with the empty bands raised by HSE06's shift. Tauc's line is fitted where α is 30,000 to 200,000 per cm, and no gap is given where it ends well below the cells' lowest transitions. The index is at 633 nm, from ε∞ in a finite field, with that spectrum's dispersion.", "check_against_measurements": {"summary": "Against measurements on dense films and bulk glasses of oxides and oxynitrides, this method's mean error, and its root-mean-square error in a change, were: density 1% low and 5% (45 cases); Young's modulus 18% low and 21% (29 cases); index 1% high and 3% (34 cases); dielectric constant κ 3% low and 37% (76 cases); Tauc gap 13% low and 23% (31 cases, and 1 with no value). Over amorphous materials of all sorts, they were 1% high and 2% for 50 bond lengths, and 1% high and 13% for 53 coordination numbers. No formation energy or thermal conductivity was compared.", "properties": {"density": {"bar": "met", "least_change_taken_as_resolved": "12%"}, "Young's modulus": {"bar": "missed, with an error in a change of 21% (23% among films), against a bar of 11% and 64% for predicting no change", "least_change_taken_as_resolved": "26%"}, "refractive index": {"bar": "missed, with an error in a change of 4.1% among films, against a bar of 3.5% and 19% for predicting no change", "least_change_taken_as_resolved": "7%"}, "dielectric constant κ": {"bar": "missed, with an error in a change of 37% (45% among films), against a bar of 15% and 90% for predicting no change", "least_change_taken_as_resolved": "57%"}, "Tauc gap": {"bar": "missed, with an error in a change of 23%, against a bar of 9% and 39% for predicting no change", "least_change_taken_as_resolved": "26%"}, "mean bond length": {"bar": "missed, with an error in a change of 2.7% among films, against a bar of 2% and 22% for predicting no change", "least_change_taken_as_resolved": "4%"}, "mean coordination number": {"bar": "missed, with an error in a change of 13% (15% among films), against a bar of 10% and 69% for predicting no change", "least_change_taken_as_resolved": "17%"}}}, "atoms_in_the_cell": {"Hf": 22, "Nb": 4, "O": 69, "Ta": 6}, "density_g_per_cm3": 8.408, "youngs_modulus_gpa": 128.148, "mean_coordination": 6.219, "mean_bond_length_angstrom": 2.071, "formation_energy_ev_per_atom": -3.47, "static_dielectric_constant": 17.625, "refractive_index": 2.108, "tauc_gap_ev": 4.909, "bulk_modulus_gpa": 122.739, "shear_modulus_gpa": 48.322, "electronic_dielectric_constant": 4.294, "hse06_gap_between_levels_at_gamma_ev": 4.62, "failures": [], "structure_from_the_learned_potential": {"cubic_cell_side_angstrom": 10.887, "positions_angstrom": {"Hf": [[8.279, 10.681, 9.393], [1.206, 2.792, 4.782], [0.326, 0.902, 10.446], [4.074, 7.554, 7.048], [4.165, 3.423, 7.321], [2.987, 10.707, 7.667], [6.61, 1.267, 0.826], [5.745, 3.674, 3.945], [7.118, 2.08, 6.585], [3.055, 10.494, 0.074], [10.639, 0.857, 6.808], [1.737, 5.526, 9.784], [2.681, 5.08, 2.038], [6.765, 9.554, 6.687], [7.47, 3.625, 9.503], [6.471, 7.218, 4.475], [7.695, 5.65, 1.249], [10.357, 3.528, 1.164], [3.357, 8.557, 3.346], [8.668, 4.755, 3.993], [7.293, 6.954, 9.11], [9.342, 8.535, 3.656]], "Nb": [[2.903, 5.535, 5.026], [0.836, 0.211, 2.856], [10.209, 8.135, 0.293], [0.442, 8.037, 6.583]], "O": [[8.817, 0.953, 5.787], [10.053, 3.113, 3.535], [1.781, 10.683, 9.285], [7.893, 1.419, 2.434], [0.535, 4.76, 8.454], [7.747, 2.871, 4.7], [4.765, 9.624, 7.075], [8.626, 3.072, 7.709], [1.307, 10.384, 1.051], [2.329, 8.801, 6.976], [0.088, 1.05, 4.63], [8.087, 8.846, 1.975], [7.139, 0.428, 7.806], [3.87, 8.837, 1.266], [10.638, 1.472, 1.564], [3.683, 10.474, 4.344], [5.29, 2.676, 5.725], [10.565, 9.73, 6.84], [7.026, 10.281, 0.035], [7.942, 1.645, 10.2], [6.166, 7.584, 6.472], [3.269, 6.246, 0.4], [8.65, 4.036, 0.227], [3.863, 1.641, 8.33], [7.792, 8.838, 5.017], [2.921, 6.873, 8.815], [4.088, 7.337, 4.942], [5.514, 8.922, 3.52], [5.286, 6.978, 8.691], [10.739, 7.844, 4.853], [10.033, 0.743, 8.708], [9.685, 5.174, 5.633], [8.333, 5.383, 8.386], [5.838, 2.918, 10.667], [2.292, 1.631, 10.843], [1.113, 4.728, 0.776], [6.189, 6.942, 2.186], [1.595, 9.517, 3.461], [10.581, 8.0, 2.04], [3.812, 9.257, 9.55], [5.82, 10.656, 2.055], [1.75, 6.457, 6.057], [10.869, 2.996, 6.45], [6.413, 0.293, 5.333], [2.507, 6.766, 3.163], [8.295, 6.754, 3.619], [4.179, 4.807, 3.553], [6.684, 5.404, 10.37], [0.66, 7.234, 10.315], [9.902, 9.913, 10.558], [9.525, 5.202, 2.168], [2.721, 3.617, 5.816], [5.196, 1.929, 3.053], [6.094, 3.336, 7.98], [10.804, 2.787, 10.272], [8.647, 7.117, 10.758], [1.575, 4.487, 3.741], [1.773, 0.894, 6.557], [4.628, 0.829, 0.137], [10.333, 6.878, 7.546], [4.154, 5.438, 6.595], [3.294, 4.059, 9.234], [2.007, 1.595, 3.236], [6.716, 5.249, 4.884], [6.044, 7.934, 10.721], [9.726, 10.519, 3.288], [3.682, 3.602, 1.138], [7.059, 4.236, 2.502], [7.762, 8.86, 8.411]], "Ta": [[9.065, 1.459, 3.897], [4.191, 7.543, 10.224], [3.884, 2.642, 10.474], [9.894, 4.6, 7.375], [5.292, 0.221, 3.844], [6.339, 8.83, 1.547]]}}, "structure_relaxed_by_dft": {"cubic_cell_side_angstrom": 10.862, "positions_angstrom": {"Hf": [[8.234, 10.665, 9.381], [1.229, 2.756, 4.769], [0.305, 0.891, 10.409], [4.068, 7.534, 7.034], [4.154, 3.443, 7.309], [2.994, 10.69, 7.635], [6.57, 1.284, 0.842], [5.729, 3.667, 3.94], [7.104, 2.08, 6.574], [3.033, 10.471, 0.06], [10.612, 0.872, 6.802], [1.734, 5.517, 9.76], [2.671, 5.074, 2.024], [6.765, 9.532, 6.668], [7.45, 3.617, 9.484], [6.451, 7.196, 4.464], [7.68, 5.65, 1.245], [10.328, 3.513, 1.153], [3.357, 8.534, 3.343], [8.653, 4.736, 3.975], [7.279, 6.938, 9.073], [9.333, 8.481, 3.644]], "Nb": [[2.893, 5.523, 5.003], [0.811, 0.181, 2.833], [10.187, 8.124, 0.298], [0.442, 8.026, 6.584]], "O": [[8.798, 0.944, 5.791], [10.035, 3.102, 3.529], [1.762, 10.675, 9.237], [7.88, 1.403, 2.43], [0.559, 4.732, 8.424], [7.729, 2.86, 4.69], [4.763, 9.608, 7.049], [8.612, 3.051, 7.696], [1.278, 10.318, 1.025], [2.323, 8.796, 6.956], [0.08, 1.032, 4.619], [8.09, 8.799, 1.952], [7.104, 0.434, 7.791], [3.861, 8.827, 1.263], [10.608, 1.459, 1.559], [3.668, 10.443, 4.364], [5.263, 2.657, 5.705], [10.537, 9.716, 6.818], [6.981, 10.255, 0.044], [7.915, 1.649, 10.195], [6.166, 7.563, 6.471], [3.26, 6.243, 0.411], [8.624, 4.04, 0.227], [3.852, 1.649, 8.348], [7.781, 8.806, 4.992], [2.908, 6.87, 8.789], [4.107, 7.316, 4.931], [5.502, 8.917, 3.522], [5.27, 6.961, 8.67], [10.724, 7.801, 4.856], [9.986, 0.732, 8.685], [9.655, 5.177, 5.618], [8.311, 5.36, 8.365], [5.812, 2.924, 10.644], [2.27, 1.613, 10.816], [1.102, 4.721, 0.768], [6.156, 6.937, 2.201], [1.593, 9.48, 3.452], [10.579, 7.954, 2.042], [3.798, 9.255, 9.503], [5.82, 10.638, 2.065], [1.77, 6.463, 6.058], [10.844, 2.998, 6.418], [6.42, 0.294, 5.317], [2.498, 6.745, 3.184], [8.268, 6.723, 3.583], [4.178, 4.816, 3.541], [6.662, 5.401, 10.341], [0.666, 7.236, 10.285], [9.851, 9.903, 10.549], [9.514, 5.19, 2.156], [2.725, 3.608, 5.805], [5.204, 1.937, 3.005], [6.08, 3.333, 7.953], [10.762, 2.784, 10.229], [8.64, 7.096, 10.713], [1.578, 4.46, 3.729], [1.782, 0.924, 6.523], [4.605, 0.831, 0.165], [10.313, 6.85, 7.547], [4.168, 5.427, 6.582], [3.29, 4.073, 9.211], [2.002, 1.561, 3.224], [6.705, 5.23, 4.885], [6.036, 7.907, 10.691], [9.717, 10.467, 3.285], [3.643, 3.576, 1.145], [7.051, 4.231, 2.503], [7.75, 8.846, 8.397]], "Ta": [[9.049, 1.452, 3.899], [4.18, 7.537, 10.194], [3.862, 2.628, 10.435], [9.878, 4.593, 7.356], [5.273, 0.232, 3.845], [6.328, 8.821, 1.536]]}}, "run_times": ["melt and quench on the learned potential PET-MAD-S 1.6 (with VASP's single points, to correct its pressure), 6 runs (97 to 104 atoms): 5,703 to 9,113 s each on 4 vCPUs (AMD EPYC).", "r²SCAN+rVV10 relaxation in VASP, 6 runs (97 to 104 atoms): 600 to 3,010 s each on 16 vCPUs (AMD EPYC, Intel Xeon).", "r²SCAN response to a field in VASP, 4 runs (97 to 104 atoms): 1,003 to 4,750 s each on 16 vCPUs (AMD EPYC, Intel Xeon).", "r²SCAN+rVV10 force constants in VASP, 4 runs (97 to 104 atoms): 541 to 759 s each on 16 vCPUs (AMD EPYC, Intel Xeon).", "r²SCAN+rVV10 elastic constants in VASP, 6 runs (97 to 104 atoms): 1,098 to 2,807 s each on 16 vCPUs (AMD EPYC).", "HSE06 levels in VASP, 4 runs (97 to 104 atoms): 311 to 1,281 s each on 16 vCPUs (AMD EPYC).", "r²SCAN optical spectrum in VASP, 4 runs (97 to 104 atoms): 784 to 1,728 s each on 16 vCPUs (AMD EPYC, Intel Xeon)."]}